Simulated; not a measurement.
{"material": "amorphous Nb₀.₇Ta₀.₃O₂.₁₄N₀.₂₄ on 4H-SiC", "family": "amorphous insulators on GaN and silicon carbide", "design": {"channel": "4H-SiC", "host": "Nb", "guest": "Ta", "share": 0.3, "nitrogen": 0.1}, "what": "band alignment of amorphous Nb₀.₇Ta₀.₃O₂.₁₄N₀.₂₄ on 4H-SiC(0001)", "method": "The line-up is the mean of 10 stacks in r²SCAN, and the insulator's edges are the median of 6 vibrating cells in dielectric-dependent PBE0. All were quenched with the learned potential PET-MAD. The channel's edges are HSE06's, with spin–orbit coupling. The code is our DFT code, but for the channel's lattice and spin–orbit shift and the permittivity, which are VASP's. The interfaces are abrupt, with no interlayer. A stack has a gap if r²SCAN gives it over 0.3 eV at its one k-point. The others are averaged in, and the barriers are unsound if they are the majority. The optical permittivity is from r²SCAN in VASP.", "check_against_measurements": {"summary": "Barriers for holes were compared with 18 photoemission values from three groups, mostly of simple oxides on GaN. A change of insulator within one group's values was 0.63 eV off, against 1.03 eV for predicting no change, but among the metal oxides alone it was hardly better than predicting no change. Barriers for electrons failed the same check (1.6 eV off, no better than no change), and oxynitrides, the interface's own dipole and the other properties are unchecked.", "properties": {"barrier for holes": {"bar": "missed, with an error in a change of 0.63 eV, where 0.5 was allowed and predicting no change gives 1.03", "least_change_taken_as_resolved": "0.65 eV"}}, "failed": {"barrier for electrons": "an error in a change of 1.63 eV, against a bar of 0.50 and 1.60 for predicting no change"}}, "known_limit": "Against 12 measured cases on GaN and SiC, ten of this method's conduction edges were within about 0.8 eV, as often high as low. MgO's was about 3 eV too low, and that of an oxide of Al and Ti 1.5 eV too high. So a change in the barrier for electrons between insulators was no better than predicting none.", "caveats": ["By our own rule, a cell is partly crystallised if its cations' strongest Bragg peak is over half a perfect crystal's. Glassy ones have 0.15 to 0.4 of it, and some lie between.", "The hybrid's gaps of these glasses can miss those of real films by about 2 eV either way. Silica's is 9.9 eV against a measured 8.9 (Afanas'ev and Stesmans, 2000), and MgO's barriers on GaN are 2.3 eV for holes and 0.1 for electrons, against a measured 1.2 and 2.8 (Supardan and colleagues, 2019)."], "percent_of_stacks_with_a_gap": 100.0, "channel_gap_ev": 3.137, "values": {"electron_barrier_ev": -0.245, "hole_barrier_ev": 1.557, "insulator_gap_ev": 4.449}, "standard_errors_of_sampling": {"electron_barrier_ev": 0.079, "hole_barrier_ev": 0.105, "insulator_gap_ev": 0.086}, "partly_crystallised_but_counted_with_the_rest": {"stacks": "0 of 10", "cells_of_the_glass": "0 of 6"}, "definitions": "The barrier for holes is the channel's valence edge less the insulator's, and that for electrons is the insulator's conduction edge less the channel's. By our own rule, the glass's valence edge passes over one filled level for every 20 anions, which in oxides usually puts it 0.2 to 0.7 eV under the highest, and with nitrogen can put it further. Its conduction edge passes over up to as many empty levels that are spread over fewer than ten atoms.", "run_times": ["r²SCAN and HSE06 on the channel's crystal in our DFT code (8 atoms): 8 s on 16 vCPUs (Intel Xeon).", "melt, quench and vibrations of the glass with PET-MAD, 6 runs (101 atoms): 1,889 to 2,760 s each on 4 vCPUs (AMD EPYC).", "r²SCAN relaxation of the glass in our DFT code, 6 runs (101 atoms): 226 to 754 s each on 16 vCPUs (Intel Xeon).", "levels of the glass in our DFT code, once with HSE06 and twice with dielectric-dependent PBE0, 6 runs (101 atoms): 436 to 620 s each on 16 vCPUs (Intel Xeon).", "melt and quench of the insulator on the channel with PET-MAD, 10 runs (271 atoms): 538 to 1,910 s each on 16 vCPUs (AMD EPYC, Intel Xeon).", "r²SCAN relaxation of the stack in our DFT code, 10 runs (367 atoms): 286 to 766 s each on 16 vCPUs (Intel Xeon)."]}